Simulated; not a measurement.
{"formula": "HfTi5Pt6", "space_group": "Cmmm", "property": "magnetic ordering temperature, exchange couplings and magnons", "method": {"name": "r²SCAN linear response, with a classical Monte Carlo", "program": "The DFT code and UppASD 6.0.2"}, "notes": ["The spins are turned slightly, with all the electrons free to relax, and the energy is mapped on E = −Σ J e·e over pairs of unit vectors, so a positive J favours parallel spins.", "The Curie–Weiss temperature is much rougher than an ordering temperature, and can have the wrong sign where couplings compete.", "A coupling's neighbours are the number of such pairs that an atom of its first site has, on average.", "An element's sites are numbered as they come in the structure.", "The values leave out spin–orbit coupling.", "The remaining notes are on the crystal's structure and ground state.", "r²SCAN can give a metal moments that are too large, or that the real one lacks, and can choose the wrong order."], "caution": "Some of these results are doubtful; see the notes after them.", "structure": {"cell": {"a": 4.019, "b": 12.06, "c": 7.808}, "sites": [["Hf", "2a", 0, 0, 0], ["Ti", "2d", 0, 0, 0.5], ["Ti", "4i", 0, 0.3247, 0], ["Ti", "4j", 0, 0.3339, 0.5], ["Pt", "4l", 0, 0.5, 0.2529], ["Pt", "8n", 0, 0.1674, 0.2544]], "relaxed_in": "r²SCAN", "starting_structure": "a calculated one from the Alexandria database"}, "values": {"curie_temperature_K": 152, "mean_field_temperature_K": 337, "curie_weiss_temperature_K": 239, "model_keeps_the_order": true, "magnon_bandwidth_meV": 640, "mean_spins_with_what_they_induce_μB": {"Ti1": 0.75, "Ti2": 0.98, "Ti3": 0.69}, "chief_couplings": [{"pair": "Ti2–Ti2", "distance_Å": 2.7, "neighbours": 2, "spins": "parallel", "J_meV": 38.9}, {"pair": "Ti2–Ti2", "distance_Å": 4.23, "neighbours": 1, "spins": "parallel", "J_meV": 7.0}, {"pair": "Ti2–Ti2", "distance_Å": 8.53, "neighbours": 4, "spins": "parallel", "J_meV": -3.3}, {"pair": "Ti1–Ti3", "distance_Å": 2.84, "neighbours": 4, "spins": "parallel", "J_meV": 28.4}, {"pair": "Ti1–Ti3", "distance_Å": 4.03, "neighbours": 2, "spins": "parallel", "J_meV": -4.4}, {"pair": "Ti3–Ti3", "distance_Å": 2.85, "neighbours": 2, "spins": "parallel", "J_meV": 25.4}, {"pair": "Ti3–Ti3", "distance_Å": 4.01, "neighbours": 3, "spins": "parallel", "J_meV": -4.9}, {"pair": "Ti2–Ti3", "distance_Å": 3.91, "neighbours": 2, "spins": "opposed", "J_meV": -0.7}, {"pair": "Ti1–Ti1", "distance_Å": 4.02, "neighbours": 2, "spins": "parallel", "J_meV": -4.6}]}, "ground_state": {"method": "r²SCAN", "program": "dft", "energy_above_hull_meV_per_atom": 53, "magnetic_order": "ferrimagnetic"}, "notes_on_the_results": {"notes": ["In this calculation it is a metal. The moment on Hf (0.24 μB) counts as induced, and not as a spin. Induced moments are by Hirshfeld's partitioning.", "All of one atom's couplings add up to: Ti1 +94.4, Ti2 +82.8, Ti3 +86.7 meV. In such a sum each counts as positive where it favours this order. The model fades them out between 12 and 24 Å, and each sum is of the faded ones, though the chief couplings are given whole. In the model, parallel spins lie 11 meV per spin above this order, with the structure held.", "In the model this order is stable against every small turn, so no spiral, canting or other order lies lower.", "Moments this small change their size as they turn, which the model leaves out, so the temperatures may be wrong by a factor of two or more. Couplings that oppose this order cancel 35% of those that favour it. The Monte Carlo's figure is sensitive to errors in that share. In a ferrimagnet the Curie–Weiss temperature describes only the susceptibility far above the transition, and says little about the transition itself.", "The magnons are from linear spin-wave theory without anisotropy, and the long waves' energy doesn't go as the square of their wavevector, so no stiffness is given for them. The higher magnons would be broadened by the electrons' spin flips. The model holds these small moments at a fixed size, so its magnons may be far off.", "The response is on a k-mesh of 576 points, with a smearing of 0.1 eV.", "A metal's distant couplings converge slowly. In our test on 142 metals of up to 16 atoms, by the force theorem, a k-mesh 1.5 times as fine, with the couplings faded out by 36 Å, changed the mean-field temperature by a median 1%. It changed those stiffnesses and magnon speeds that we would give as values by a median 3%, and one in ten by over 14%, and it reversed the order's stability against small turns in 9 of the metals."]}, "run_times": {"this_property": ["r²SCAN single point (12 atoms, 96 k-points, spin-polarised, light settings): 19 s on 4 vCPUs (AMD EPYC).", "r²SCAN single point with exchange couplings (12 atoms, 576 k-points, spin-polarised): 14 min on 16 vCPUs (Intel Xeon).", "UppASD, classical Heisenberg Monte Carlo temperature scan with the model's ground state and spin waves (5 spins and 3,807 couplings per cell, supercells of some thousands of spins): 4.6 min on 4 vCPUs (Intel Xeon).", "Together these used 4.1 vCPU-hours."]}}